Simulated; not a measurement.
{"formula": "Mn2FeGaO6", "space_group": "P1", "property": "effective masses", "method": {"name": "r²SCAN+U without spin–orbit coupling or phonons, as the bare bands' conductivity masses, averaged over each edge's carriers at 300 K", "program": "The DFT code and BoltzTraP2 26.3.1", "known_error": "We have no test on magnets, whose masses depend strongly on the functional and the U."}, "notes": ["A carrier's mass is the harmonic mean over directions.", "The distance to the next band is the least at one k-point, among the states within 0.1 eV of the edge.", "A density-of-states mass is that of one band with both spins which would hold as many carriers.", "The moments are held in their order, which a real crystal may have lost at 300 K. Another order, even of nearly the same energy, can halve or double a heavy mass.", "These masses can depend strongly on the U, and with the same U two codes differed by a quarter in one of our tests. Real carriers in such a crystal may hop as small polarons, which are left out.", "Coordinates of k are in the reciprocal axes of the conventional cell.", "The remaining notes are on the crystal's structure and ground state.", "In our tests on oxides, the gap in r²SCAN with a U missed measured ones by 0.5 eV on average, and was about as often too wide as too narrow.", "r²SCAN+U can choose the wrong magnetic order, or give one to a crystal that really has none."], "caution": "Some of these results are doubtful; see the notes after them.", "values": {"electron_mass_mₑ": 1.6, "electron_masses_by_direction_mₑ": {"at 12° from [1−1−1]": 0.98, "at 15° from [110]": 1.6, "at 22° from [1−11]": 3.4}, "electron_density_of_states_mass_mₑ": 1.6, "effective_density_of_conduction_states_at_300_K_per_cm3": 5e+19, "conduction_bottom_at": "near k = (0.64, 0.3, 0.33)", "distance_to_the_next_conduction_band_of_its_spin_eV": 0.72, "distance_to_the_conduction_bottom_of_the_other_spin_eV": 2.38, "hole_mass_mₑ": 2.2, "hole_masses_by_direction_mₑ": {"at 14° from the normal to the ac plane": 1.1, "at 24° from c": 4.2, "at 10° from a": 5.2}, "hole_density_of_states_mass_mₑ": 2.7, "effective_density_of_valence_states_at_300_K_per_cm3": 1.1e+20, "valence_top_at": "near k = (−0.26, 0.35, 0.33)", "distance_to_the_next_valence_band_of_its_spin_eV": 0.55, "distance_to_the_valence_top_of_the_other_spin_eV": 1.31}, "structure": {"cell": {"a": 5.02, "b": 5.072, "c": 5.347, "alpha": 64.99, "beta": 62.2, "gamma": 60.46}, "sites": [["Mn", "1a", 0, 0, 0], ["Mn", "1a", 0.4987, 0.4999, 0.4978], ["Fe", "1a", 0.7085, 0.7131, 0.8799], ["Ga", "1a", 0.1969, 0.2099, 0.3847], ["O", "1a", 0.1105, 0.4174, 0.685], ["O", "1a", 0.2822, 0.9218, 0.191], ["O", "1a", 0.3997, 0.7957, 0.7041], ["O", "1a", 0.592, 0.2897, 0.208], ["O", "1a", 0.807, 0.0916, 0.7152], ["O", "1a", 0.8877, 0.5823, 0.2224]], "relaxed_in": "r²SCAN+U (U = 1.7 eV on Mn and 2.5 eV on Fe)", "starting_structure": "a calculated one from the Alexandria database"}, "ground_state": {"method": "r²SCAN+U", "program": "dft", "energy_above_hull_meV_per_atom": 43, "magnetic_order": "ferrimagnetic"}, "notes_on_the_results": {"notes": ["The gap of these bands, 0.43 eV, is well under HSE06's, 1.78, but HSE06 can overstate the gaps of such compounds, so either may be the nearer.", "The real crystal may be a metal, without these band edges."]}, "run_times": {"this_property": ["r²SCAN+U single point with band energies, 6 runs (10 atoms, 448 k-points, spin-polarised): from 23 s (bands at 2 k-points) to 40 s (bands at 270 k-points) on 16 vCPUs (AMD EPYC), summing to 3.4 min.", "BoltzTraP2, band interpolation and Boltzmann transport (10 atoms, 3 bands, 783 irreducible k-points): 27 s on 4 vCPUs (AMD EPYC).", "Together these used 57 vCPU-minutes."]}}